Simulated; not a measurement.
{"material": "amorphous Ge₃₀Se₇₀", "family": "selector and phase-change alloys", "design": {"base": "Se", "second": "Ge", "second_percent": 30, "third": null, "third_percent": 0, "fourth": null, "fourth_percent": 0}, "nominal_atomic_percent": {"Ge": 30.0, "Se": 70.0}, "method": "One cell of this glass, which learned potentials quenched from the melt and DFT then relaxed. One cell's values scatter about the glass's. The melts were cooled under a load, which was chosen to bring six trial glasses near their measured densities. So fast a quench leaves more disorder than a real glass has, and the composition may really crystallise or unmix. VASP then calculated the cells in r²SCAN+rVV10 at one k-point, without spin. A learned potential proposes how the ions follow a strain or a field, and directions in which it slides are pinned. That can leave one cell's modulus a fifth too high. The moduli are Voigt's averages, an upper bound. Neighbours are counted within 0.4 Å of the sum of their covalent radii but not across four-membered rings, and their means are over the atoms. The mean bond length averages each kind of bond's median. The formation energy is from the elements' crystals and molecules, with no correction. The electrons' responses are plain r²SCAN's. The spectrum is of independent electrons on a finer mesh, with the empty bands raised by HSE06's shift. Tauc's line is fitted where α is 100,000 to 400,000 per cm. The index is at 1550 nm, from that spectrum alone. The index leaves out the defects' absorption, below the Tauc gap or under 0.25 eV in r²SCAN. A nearly gapless cell's index can be a fifth from the others'.", "check_against_measurements": {"summary": "Against measurements on chalcogenide films and glasses, this method's mean error, and its root-mean-square error in a change, were: density 3% low and 4% (32 cases, and 1 with no value); Young's modulus 14% low and 20% (32 cases); index 7% high and 11% (18 cases); dielectric constant κ 4% high and 24% (8 cases, and 2 with no value); Tauc gap 22% low and 29% (27 cases). Over amorphous materials of all sorts, they were 1% high and 2% for 50 bond lengths, and 1% high and 13% for 53 coordination numbers. Between like materials the Tauc gap did no better than predicting no change. There were too few cases to judge dielectric constant κ. No formation energy or thermal conductivity was compared.", "properties": {"density": {"bar": "met", "least_change_taken_as_resolved": "10%"}, "Young's modulus": {"bar": "missed, with an error in a change of 20%, against a bar of 13% and 44% for predicting no change", "least_change_taken_as_resolved": "22%"}, "refractive index": {"bar": "missed, with an error in a change of 11%, against a bar of 3.5% and 22% for predicting no change", "least_change_taken_as_resolved": "13%"}, "mean bond length": {"bar": "missed, with an error in a change of 2.7% among films, against a bar of 2% and 22% for predicting no change", "least_change_taken_as_resolved": "4%"}, "mean coordination number": {"bar": "missed, with an error in a change of 13% (15% among films), against a bar of 10% and 69% for predicting no change", "least_change_taken_as_resolved": "17%"}}, "failed": {"Tauc gap, between like materials": "an error in a change of 29%, against a bar of 9% and 24% for predicting no change"}}, "atoms_in_the_cell": {"Ge": 30, "Se": 70}, "density_g_per_cm3": 3.965, "youngs_modulus_gpa": 11.97, "mean_coordination": 2.6, "mean_bond_length_angstrom": 2.376, "formation_energy_ev_per_atom": -0.185, "static_dielectric_constant": 6.834, "refractive_index": 2.328, "tauc_gap_ev": 1.324, "bulk_modulus_gpa": 9.985, "shear_modulus_gpa": 4.603, "electronic_dielectric_constant": 5.342, "hse06_gap_between_levels_at_gamma_ev": 2.097, "failures": [], "structure_from_the_learned_potential": {"cubic_cell_side_angstrom": 14.728, "positions_angstrom": {"Ge": [[13.998, 12.82, 8.266], [12.391, 0.823, 13.93], [5.827, 9.188, 10.035], [5.623, 14.324, 2.006], [1.811, 7.483, 13.734], [4.012, 10.115, 13.013], [12.115, 10.091, 9.467], [10.589, 1.186, 11.662], [8.61, 8.42, 0.234], [7.441, 12.25, 6.018], [3.04, 1.824, 7.569], [14.229, 10.703, 2.644], [4.827, 12.664, 14.469], [4.993, 4.458, 3.574], [12.681, 12.859, 11.577], [7.488, 2.959, 12.262], [8.48, 4.948, 4.916], [2.771, 5.294, 1.674], [10.36, 1.976, 5.908], [1.66, 4.574, 13.248], [0.571, 14.2, 5.924], [2.725, 7.649, 8.685], [8.519, 9.443, 8.559], [2.194, 4.704, 9.695], [11.387, 3.896, 3.026], [7.904, 5.608, 13.867], [11.815, 5.254, 6.392], [5.515, 1.032, 10.0], [11.027, 10.209, 1.497], [14.258, 8.112, 7.241]], "Se": [[9.273, 8.981, 2.428], [13.291, 6.066, 8.047], [5.804, 1.264, 12.36], [1.35, 3.479, 7.842], [3.322, 0.296, 9.407], [8.372, 3.344, 14.429], [10.24, 14.467, 6.662], [9.73, 6.43, 6.287], [3.716, 14.583, 0.587], [3.523, 6.012, 13.015], [7.202, 14.39, 8.991], [10.173, 11.686, 14.568], [9.005, 2.447, 10.477], [5.22, 2.638, 7.029], [6.333, 5.958, 4.86], [9.273, 4.901, 2.683], [2.131, 7.58, 1.37], [1.006, 12.062, 6.844], [11.869, 11.812, 7.866], [1.869, 3.084, 11.441], [6.695, 7.095, 0.579], [14.284, 10.083, 0.347], [12.501, 8.581, 0.56], [12.343, 3.868, 0.858], [11.819, 10.66, 11.739], [3.728, 9.8, 9.081], [4.687, 13.077, 3.846], [10.579, 8.332, 9.09], [14.479, 8.611, 3.774], [5.019, 2.119, 4.014], [11.685, 3.128, 7.465], [12.073, 11.609, 3.072], [11.305, 1.646, 3.766], [14.392, 9.471, 9.186], [8.161, 2.819, 5.881], [4.216, 5.831, 8.975], [8.866, 13.758, 4.87], [11.009, 14.028, 10.312], [12.905, 5.195, 4.3], [9.948, 6.826, 13.784], [5.816, 13.156, 7.5], [8.953, 10.436, 6.455], [12.933, 9.026, 5.502], [1.776, 7.892, 6.505], [14.337, 14.078, 3.736], [10.034, 0.489, 13.867], [1.023, 6.732, 10.106], [1.514, 3.561, 0.653], [7.004, 13.062, 0.588], [6.782, 5.183, 11.804], [6.213, 11.344, 4.198], [2.433, 0.847, 5.498], [13.367, 1.765, 1.115], [0.051, 12.873, 10.492], [8.418, 10.383, 13.628], [4.148, 10.55, 0.607], [1.079, 12.484, 2.849], [13.42, 13.436, 13.768], [5.005, 4.632, 1.216], [5.651, 8.523, 12.32], [6.84, 1.49, 2.672], [2.761, 5.098, 4.04], [7.447, 10.928, 10.041], [5.732, 3.259, 9.238], [4.482, 12.285, 12.153], [1.809, 9.472, 12.457], [13.794, 0.339, 7.506], [12.655, 2.276, 12.083], [14.606, 6.193, 13.243], [6.985, 7.618, 8.678]]}}, "structure_relaxed_by_dft": {"cubic_cell_side_angstrom": 14.779, "positions_angstrom": {"Ge": [[14.011, 12.879, 8.322], [12.379, 0.815, 13.993], [5.838, 9.215, 10.077], [5.708, 14.416, 1.941], [1.836, 7.527, 13.783], [4.053, 10.114, 13.048], [12.13, 10.144, 9.501], [10.593, 1.192, 11.691], [8.608, 8.445, 0.285], [7.425, 12.353, 6.063], [3.073, 1.796, 7.655], [14.266, 10.721, 2.698], [4.876, 12.683, 14.512], [5.022, 4.386, 3.558], [12.676, 12.907, 11.613], [7.544, 2.98, 12.296], [8.512, 4.941, 4.915], [2.835, 5.31, 1.632], [10.412, 1.994, 5.881], [1.629, 4.61, 13.295], [0.549, 14.263, 5.965], [2.716, 7.7, 8.727], [8.537, 9.518, 8.589], [2.224, 4.739, 9.739], [11.407, 3.9, 3.005], [7.913, 5.624, 13.945], [11.835, 5.322, 6.358], [5.565, 1.036, 10.06], [11.089, 10.204, 1.512], [14.291, 8.147, 7.284]], "Se": [[9.367, 8.938, 2.464], [13.352, 6.068, 8.021], [5.902, 1.249, 12.419], [1.406, 3.474, 7.891], [3.363, 0.286, 9.513], [8.442, 3.353, 14.463], [10.354, 14.513, 6.594], [9.73, 6.47, 6.268], [3.782, 14.642, 0.53], [3.523, 6.013, 13.064], [7.241, 14.486, 8.995], [10.194, 11.727, 14.708], [9.045, 2.482, 10.489], [5.238, 2.614, 7.082], [6.346, 5.903, 4.838], [9.285, 4.893, 2.671], [2.228, 7.61, 1.366], [0.935, 12.097, 6.859], [11.879, 11.883, 7.923], [1.834, 3.121, 11.484], [6.699, 7.089, 0.632], [14.368, 10.102, 0.392], [12.582, 8.591, 0.578], [12.409, 3.887, 0.849], [11.804, 10.705, 11.774], [3.747, 9.851, 9.118], [4.724, 13.188, 3.777], [10.601, 8.392, 9.078], [14.51, 8.62, 3.816], [5.099, 2.057, 4.054], [11.739, 3.181, 7.414], [12.109, 11.636, 3.094], [11.373, 1.656, 3.74], [14.407, 9.517, 9.237], [8.197, 2.8, 5.859], [4.23, 5.89, 9.009], [8.836, 13.857, 4.894], [11.01, 14.087, 10.335], [12.898, 5.258, 4.242], [9.928, 6.875, 13.827], [5.807, 13.2, 7.577], [8.966, 10.56, 6.501], [12.939, 8.99, 5.532], [1.767, 8.03, 6.552], [14.459, 14.162, 3.733], [10.011, 0.477, 13.896], [1.004, 6.742, 10.121], [1.505, 3.59, 0.656], [7.071, 13.059, 0.588], [6.802, 5.195, 11.87], [6.225, 11.457, 4.215], [2.455, 0.818, 5.586], [13.425, 1.788, 1.087], [0.013, 12.921, 10.551], [8.474, 10.413, 13.714], [4.197, 10.555, 0.592], [1.1, 12.469, 2.956], [13.379, 13.46, 13.822], [5.042, 4.507, 1.185], [5.671, 8.503, 12.352], [6.911, 1.539, 2.64], [2.811, 5.112, 4.008], [7.458, 10.967, 10.109], [5.711, 3.27, 9.3], [4.53, 12.283, 12.188], [1.836, 9.512, 12.492], [13.827, 0.352, 7.568], [12.667, 2.266, 12.145], [14.649, 6.266, 13.34], [7.015, 7.674, 8.698]]}}, "run_times": ["melt and quench on a learned NEP in LAMMPS, and an anneal on PET-MAD-S 1.6, 6 runs (100 atoms): 702 to 845 s each on 4 vCPUs (AMD EPYC, Intel Xeon).", "r²SCAN+rVV10 relaxation in VASP, 6 runs (100 atoms): 324 to 1,566 s each on 16 vCPUs (AMD EPYC, Intel Xeon).", "r²SCAN response to a field in VASP, 4 runs (100 atoms): 1,149 to 2,587 s each on 16 vCPUs (AMD EPYC, Intel Xeon).", "r²SCAN+rVV10 force constants in VASP, 4 runs (100 atoms): 496 to 670 s each on 16 vCPUs (AMD EPYC).", "r²SCAN+rVV10 elastic constants in VASP, 6 runs (100 atoms): 757 to 1,183 s each on 16 vCPUs (AMD EPYC, Intel Xeon).", "HSE06 levels in VASP, 4 runs (100 atoms): 161 to 279 s each on 16 vCPUs (AMD EPYC, Intel Xeon).", "r²SCAN optical spectrum in VASP, 4 runs (100 atoms): 405 to 673 s each on 16 vCPUs (AMD EPYC, Intel Xeon)."]}